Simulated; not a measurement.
{"material": "amorphous Ca₀.₈Hf₀.₂O₁.₂ on GaN", "family": "amorphous insulators on GaN and silicon carbide", "design": {"channel": "GaN", "host": "Ca", "guest": "Hf", "share": 0.2, "nitrogen": 0}, "what": "one cell of amorphous Ca₀.₈Hf₀.₂O₁.₂", "formula": "Ca40Hf10O60", "method": "Quenched from the melt with the learned potential PET-MAD, which also gave the vibrations, and relaxed with its cell in r²SCAN (our DFT code). The gap with vibrations is from one snapshot, so its difference from the gap at rest is noisy. A gap is at Γ. It passes over one filled level for every 20 anions, and up to as many empty ones that are spread over fewer than ten atoms. Our DFT code is version 0.2.0, and VASP is version 6.6.1, in our patched build r10. PET-MAD gives forces in two ways, as the gradient of its energy and by a quicker direct prediction, which needn't agree with it. This cell was quenched with the gradient, and the glasses in the method's own check against measurements with the direct forces. The optical permittivity is from r²SCAN in VASP.", "check_against_measurements": {"summary": "Barriers for holes were compared with 18 photoemission values from three groups, mostly of simple oxides on GaN. A change of insulator within one group's values was 0.63 eV off, against 1.03 eV for predicting no change, but among the metal oxides alone it was hardly better than predicting no change. Barriers for electrons failed the same check (1.6 eV off, no better than no change), and oxynitrides, the interface's own dipole and the other properties are unchecked.", "properties": {"barrier for holes": {"bar": "missed, with an error in a change of 0.63 eV, where 0.5 was allowed and predicting no change gives 1.03", "least_change_taken_as_resolved": "0.65 eV"}}, "failed": {"barrier for electrons": "an error in a change of 1.63 eV, against a bar of 0.50 and 1.60 for predicting no change"}}, "known_limit": "Against 12 measured cases on GaN and SiC, ten of this method's conduction edges were within about 0.8 eV, as often high as low. MgO's was about 3 eV too low, and that of an oxide of Al and Ti 1.5 eV too high. So a change in the barrier for electrons between insulators was no better than predicting none.", "caveats": ["By our own rule, a cell is partly crystallised if its cations' strongest Bragg peak is over half a perfect crystal's. Glassy ones have 0.15 to 0.4 of it, and some lie between.", "The hybrid's gaps of these glasses can miss those of real films by about 2 eV either way. Silica's is 9.9 eV against a measured 8.9 (Afanas'ev and Stesmans, 2000), and MgO's barriers on GaN are 2.3 eV for holes and 0.1 for electrons, against a measured 1.2 and 2.8 (Supardan and colleagues, 2019)."], "quench_ps": 13.8, "partly_crystallised": false, "density_g_cm3": 4.312, "optical_permittivity_zz": 3.359, "gap_ev": {"r2scan": 3.545, "hse06": 4.504, "dielectric_dependent_pbe0": 5.649, "dielectric_dependent_pbe0_with_vibrations": 5.223}, "cations": {"Ca": {"anions_around": 5.6, "median_bond_angstrom": 2.361}, "Hf": {"anions_around": 5.5, "median_bond_angstrom": 2.044}}, "largest_force_left_ev_angstrom": 0.032, "structure_from_learned_potential": {"lattice_angstrom": [[11.921, 0.0, 0.0], [0.0, 11.921, 0.0], [0.0, 0.0, 11.921]], "sites_fractional": [["Ca", 0.7001, 0.8768, 0.2965], ["O", 0.6425, 0.8456, 0.5196], ["Hf", 0.0443, 0.681, 0.5873], ["Ca", 0.8346, 0.1101, 0.3553], ["Ca", 0.3542, 0.9738, 0.4542], ["Ca", 0.3428, 0.6563, 0.6532], ["O", 0.899, 0.2537, 0.2507], ["Ca", 0.0363, 0.2958, 0.3728], ["Ca", 0.9595, 0.7605, 0.3161], ["O", 0.5843, 0.1354, 0.9151], ["Ca", 0.5324, 0.4887, 0.4981], ["O", 0.0666, 0.7976, 0.4659], ["Hf", 0.3816, 0.2632, 0.5011], ["Ca", 0.7437, 0.6947, 0.5601], ["Ca", 0.2475, 0.0624, 0.0261], ["Ca", 0.0138, 0.3913, 0.8673], ["O", 0.1966, 0.9854, 0.5854], ["Hf", 0.077, 0.5207, 0.182], ["Ca", 0.0032, 0.073, 0.8474], ["O", 0.8823, 0.3696, 0.0057], ["O", 0.4165, 0.5677, 0.8568], ["O", 0.8682, 0.9175, 0.3719], ["O", 0.4055, 0.3455, 0.3555], ["Ca", 0.9886, 0.2124, 0.0888], ["O", 0.9112, 0.5915, 0.5068], ["O", 0.6816, 0.5434, 0.0611], ["Ca", 0.9466, 0.933, 0.5409], ["O", 0.6507, 0.4152, 0.3102], ["O", 0.4089, 0.1569, 0.1187], ["O", 0.9182, 0.548, 0.2239], ["O", 0.7414, 0.8881, 0.1119], ["O", 0.349, 0.8871, 0.0395], ["O", 0.0855, 0.1984, 0.6988], ["Hf", 0.5419, 0.5172, 0.9664], ["Ca", 0.2694, 0.4896, 0.9601], ["Ca", 0.4292, 0.9616, 0.1986], ["O", 0.3755, 0.7976, 0.5242], ["Hf", 0.1629, 0.1402, 0.5489], ["O", 0.6658, 0.0726, 0.2766], ["O", 0.0144, 0.1166, 0.4674], ["Ca", 0.7904, 0.5182, 0.3776], ["O", 0.5839, 0.3812, 0.8776], ["Hf", 0.3837, 0.7535, 0.9411], ["O", 0.8808, 0.0215, 0.7156], ["Ca", 0.773, 0.3676, 0.1704], ["Ca", 0.4376, 0.0994, 0.7756], ["Hf", 0.2173, 0.2271, 0.8083], ["O", 0.3086, 0.2016, 0.6521], ["Ca", 0.205, 0.7923, 0.1407], ["O", 0.5667, 0.0233, 0.678], ["Ca", 0.8661, 0.5585, 0.0314], ["O", 0.5095, 0.3183, 0.5958], ["O", 0.8376, 0.3334, 0.7394], ["Ca", 0.2745, 0.2356, 0.2468], ["O", 0.3842, 0.813, 0.7881], ["O", 0.8619, 0.0954, 0.9803], ["Ca", 0.1128, 0.0, 0.3035], ["O", 0.2555, 0.063, 0.8403], ["O", 0.51, 0.8787, 0.3372], ["O", 0.7251, 0.4747, 0.5642], ["O", 0.1504, 0.3891, 0.2449], ["O", 0.141, 0.1246, 0.1673], ["O", 0.1526, 0.7206, 0.7126], ["Ca", 0.6922, 0.7611, 0.9924], ["O", 0.0411, 0.8604, 0.1848], ["O", 0.3753, 0.2587, 0.881], ["O", 0.103, 0.2247, 0.9323], ["Hf", 0.5176, 0.7462, 0.4428], ["O", 0.0498, 0.8935, 0.8866], ["Ca", 0.2382, 0.7417, 0.4022], ["Ca", 0.7058, 0.0287, 0.7992], ["Ca", 0.073, 0.6924, 0.8844], ["Ca", 0.1637, 0.4327, 0.6188], ["O", 0.2497, 0.1222, 0.4018], ["O", 0.9637, 0.3579, 0.5328], ["Ca", 0.8759, 0.8392, 0.7979], ["Ca", 0.9256, 0.8974, 0.0488], ["O", 0.2416, 0.6812, 0.9801], ["Ca", 0.9096, 0.188, 0.6199], ["O", 0.4294, 0.6141, 0.3668], ["Ca", 0.7023, 0.0724, 0.0893], ["O", 0.0753, 0.5215, 0.0141], ["O", 0.667, 0.6668, 0.3636], ["O", 0.6874, 0.8467, 0.8265], ["Ca", 0.6822, 0.2947, 0.6186], ["Ca", 0.7503, 0.2828, 0.9119], ["O", 0.7552, 0.1621, 0.5177], ["Ca", 0.2785, 0.4862, 0.3893], ["O", 0.2725, 0.8972, 0.2878], ["O", 0.3522, 0.4695, 0.5827], ["Hf", 0.8839, 0.4618, 0.6241], ["O", 0.0007, 0.535, 0.7218], ["O", 0.4431, 0.4266, 0.0604], ["Hf", 0.4962, 0.2517, 0.0051], ["O", 0.1678, 0.5914, 0.5097], ["Ca", 0.5585, 0.5603, 0.234], ["O", 0.2088, 0.4006, 0.8033], ["O", 0.9046, 0.7725, 0.6359], ["O", 0.1658, 0.6385, 0.2496], ["Ca", 0.6195, 0.0336, 0.4975], ["Ca", 0.552, 0.8339, 0.6929], ["Ca", 0.2082, 0.8987, 0.7514], ["O", 0.5443, 0.6556, 0.5935], ["O", 0.8853, 0.7231, 0.9542], ["O", 0.5155, 0.6878, 0.0217], ["Ca", 0.5652, 0.2383, 0.2937], ["O", 0.4704, 0.1347, 0.441], ["O", 0.6393, 0.2618, 0.0963], ["O", 0.2028, 0.3113, 0.4824], ["Ca", 0.4226, 0.3997, 0.7452]]}, "structure_after_r2scan": {"lattice_angstrom": [[11.938, -0.131, -0.018], [-0.131, 11.966, -0.041], [-0.018, -0.041, 11.722]], "sites_fractional": [["Ca", 0.7074, 0.8785, 0.297], ["O", 0.6368, 0.8615, 0.4999], ["Hf", 0.0478, 0.6822, 0.5835], ["Ca", 0.8279, 0.116, 0.3639], ["Ca", 0.3237, 0.9712, 0.4722], ["Ca", 0.355, 0.6575, 0.6584], ["O", 0.8849, 0.2584, 0.2566], ["Ca", 0.0256, 0.3038, 0.3784], ["Ca", 0.9447, 0.7471, 0.3232], ["O", 0.58, 0.1288, 0.9247], ["Ca", 0.5366, 0.4874, 0.4927], ["O", 0.0725, 0.795, 0.4589], ["Hf", 0.3739, 0.2458, 0.4927], ["Ca", 0.7463, 0.7042, 0.5551], ["Ca", 0.2419, 0.048, 0.0329], ["Ca", 0.0182, 0.3885, 0.8706], ["O", 0.1615, 0.9873, 0.5923], ["Hf", 0.0818, 0.515, 0.1785], ["Ca", 0.0024, 0.0788, 0.8521], ["O", 0.888, 0.3747, 0.0136], ["O", 0.4235, 0.5705, 0.8435], ["O", 0.8857, 0.9262, 0.3651], ["O", 0.3939, 0.3292, 0.3472], ["Ca", 0.9878, 0.22, 0.0968], ["O", 0.9092, 0.5956, 0.5119], ["O", 0.6862, 0.544, 0.0534], ["Ca", 0.9617, 0.9384, 0.5447], ["O", 0.643, 0.4263, 0.3089], ["O", 0.3982, 0.1588, 0.1181], ["O", 0.927, 0.5501, 0.2285], ["O", 0.7559, 0.8941, 0.1089], ["O", 0.3588, 0.8894, 0.0456], ["O", 0.08, 0.2102, 0.7068], ["Hf", 0.5476, 0.516, 0.952], ["Ca", 0.2761, 0.5001, 0.9572], ["Ca", 0.438, 0.9609, 0.2168], ["O", 0.38, 0.7989, 0.5156], ["Hf", 0.1483, 0.1477, 0.5542], ["O", 0.6549, 0.0678, 0.2827], ["O", 0.9992, 0.1298, 0.4735], ["Ca", 0.793, 0.5099, 0.3853], ["O", 0.593, 0.3845, 0.8562], ["Hf", 0.3941, 0.7633, 0.9404], ["O", 0.8807, 0.0254, 0.7159], ["Ca", 0.7679, 0.3759, 0.1709], ["Ca", 0.434, 0.0791, 0.7927], ["Hf", 0.2195, 0.2262, 0.8138], ["O", 0.3029, 0.1906, 0.6498], ["Ca", 0.2185, 0.7802, 0.1437], ["O", 0.5679, 0.0296, 0.684], ["Ca", 0.8706, 0.5625, 0.0318], ["O", 0.5029, 0.3131, 0.5791], ["O", 0.8402, 0.3404, 0.7496], ["Ca", 0.2569, 0.2226, 0.2445], ["O", 0.3927, 0.833, 0.7883], ["O", 0.852, 0.1154, 0.9708], ["Ca", 0.0973, 0.9774, 0.307], ["O", 0.2462, 0.0613, 0.8463], ["O", 0.5255, 0.8172, 0.2798], ["O", 0.7231, 0.4766, 0.5745], ["O", 0.1321, 0.3696, 0.2276], ["O", 0.1205, 0.1003, 0.1663], ["O", 0.162, 0.7196, 0.7078], ["Ca", 0.6971, 0.7637, 0.9912], ["O", 0.0478, 0.823, 0.1875], ["O", 0.3826, 0.2507, 0.8728], ["O", 0.1079, 0.2291, 0.9415], ["Hf", 0.5186, 0.7464, 0.435], ["O", 0.0499, 0.8975, 0.8891], ["Ca", 0.2394, 0.7303, 0.397], ["Ca", 0.7092, 0.0334, 0.8076], ["Ca", 0.0733, 0.6872, 0.8787], ["Ca", 0.1622, 0.4372, 0.6202], ["O", 0.2338, 0.118, 0.4068], ["O", 0.9641, 0.3685, 0.5423], ["Ca", 0.8775, 0.845, 0.7983], ["Ca", 0.9387, 0.887, 0.0561], ["O", 0.2497, 0.6902, 0.969], ["Ca", 0.8997, 0.197, 0.6273], ["O", 0.4417, 0.6037, 0.3688], ["Ca", 0.703, 0.0742, 0.0909], ["O", 0.0808, 0.5272, 0.0099], ["O", 0.6962, 0.6708, 0.3664], ["O", 0.6895, 0.8489, 0.8233], ["Ca", 0.6685, 0.3062, 0.6465], ["Ca", 0.7541, 0.2857, 0.9194], ["O", 0.744, 0.1845, 0.525], ["Ca", 0.287, 0.4815, 0.388], ["O", 0.2738, 0.8944, 0.296], ["O", 0.3522, 0.4811, 0.5833], ["Hf", 0.882, 0.4686, 0.6351], ["O", 0.0033, 0.5422, 0.7321], ["O", 0.4454, 0.4237, 0.0429], ["Hf", 0.4913, 0.2488, 0.008], ["O", 0.1589, 0.5847, 0.4991], ["Ca", 0.5737, 0.5909, 0.2261], ["O", 0.2179, 0.3991, 0.8045], ["O", 0.9136, 0.7785, 0.6351], ["O", 0.199, 0.6125, 0.2407], ["Ca", 0.6135, 0.0507, 0.5031], ["Ca", 0.5572, 0.8417, 0.686], ["Ca", 0.201, 0.8986, 0.7573], ["O", 0.5542, 0.6636, 0.5884], ["O", 0.8869, 0.7249, 0.9515], ["O", 0.5209, 0.6855, 0.0163], ["Ca", 0.5617, 0.2456, 0.2925], ["O", 0.4541, 0.1137, 0.4304], ["O", 0.6355, 0.2638, 0.1005], ["O", 0.1982, 0.3106, 0.4837], ["Ca", 0.4181, 0.395, 0.7376]]}, "run_times": ["r²SCAN and HSE06 on the channel's crystal in our DFT code (4 atoms): 11 s on 16 vCPUs (Intel Xeon).", "melt and quench of the insulator on the channel with PET-MAD, 10 runs (287 atoms): 629 to 2,311 s each on 16 vCPUs (AMD EPYC, Intel Xeon).", "r²SCAN relaxation of the stack in our DFT code, 10 runs (377 atoms): 457 to 1,131 s each on 16 vCPUs (AMD EPYC, Intel Xeon).", "melt, quench and vibrations of the glass with PET-MAD, on its energy's gradient, 6 runs (110 atoms): 3,279 to 3,488 s each on 4 vCPUs (AMD EPYC).", "r²SCAN relaxation of the glass in our DFT code, 6 runs (110 atoms): 111 to 725 s each on 16 vCPUs (AMD EPYC).", "levels of the glass in our DFT code, once with HSE06 and twice with dielectric-dependent PBE0, 6 runs (110 atoms): 353 to 1,319 s each on 16 vCPUs (AMD EPYC, Intel Xeon)."]}